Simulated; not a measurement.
{"formula": "BaSm2CoO5", "space_group": "Immm", "property": "altermagnetism and spin splitting", "method": {"name": "r²SCAN+U (U = 2.3 eV on Co)", "program": "our DFT code", "known_error": "Its classing of a given order agreed with a second analysis for all 137 antiferromagnets in our tests, so it is as sure as the calculated order and structure."}, "notes": ["The class leaves out the moments of the 4f electrons that are held in the core, and so holds only while those have no order of their own.", "The remaining notes are on the crystal's structure and ground state.", "Sm is calculated as trivalent, with its 4f electrons held in the core, so their moment and levels are left out. Its PAW file is pslibrary's, regenerated with an added f projector that was set by agreement with VASP.", "Sm's empty 4f level may really lie below the conduction band, and narrow the gap.", "In our tests on oxides, the gap in r²SCAN with a U missed measured ones by 0.5 eV on average, and was about as often too wide as too narrow.", "r²SCAN+U can choose the wrong magnetic order, or give one to a crystal that really has none."], "structure": {"cell": {"a": 3.79, "b": 5.889, "c": 11.718}, "sites": [["Ba", "2a", 0, 0, 0], ["Sm", "4j", 0.5, 0, 0.2969], ["Co", "2c", 0.5, 0.5, 0], ["O", "2d", 0.5, 0, 0.5], ["O", "8l", 0, 0.2421, 0.3523]], "relaxed_in": "r²SCAN+U (U = 2.3 eV on Co)", "starting_structure": "a measured one from the Crystallography Open Database"}, "values": {"is_altermagnet_without_4f_moments": false, "largest_spin_moment_within_a_sphere_without_4f_moments_μB": 2.46}, "ground_state": {"method": "r²SCAN+U", "program": "our DFT code", "energy_above_hull_meV_per_atom": 0, "magnetic_order_without_4f_moments": "antiferromagnetic"}, "notes_on_the_results": {"notes": ["In the calculated order, spins are opposed in all of the Co–Co pairs at 3.79 Å. The real crystal's pattern can be another.", "It isn't an altermagnet, since a translation takes one spin's atoms to the other's, which makes the two spins' bands the same at every k-point. None of the orders that were searched is one."]}}